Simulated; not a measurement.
{"series": "Knocking atoms off bare MgO(100), then modified (O replaced by 2 Cl: 1 in the cell, or 0.7 per nm²), along the normal", "what_changes": "the kicked atoms", "about": "These values are gathered from the members' own records, and the series may have further members that aren't given here. A pair of members is compared in the methods that have both. The methods disagree on it if two put it in opposite orders, each by more than any stated margin, and it's otherwise too close to tell if one is within that margin. Signs are counted likewise. A percentage is null where the mean size is within the margin. Agreement between methods doesn't show that they're right.", "quantities": [{"quantity": "the least kick that takes it off, in eV", "methods_and_checks": ["Molecular dynamics in r²SCAN in VASP, on few k-points, with each threshold found to within 3%. Where surfaces are compared, each has one site, chosen for its few bonds to the host, and beside a foreign atom if any is. It needn't be the easiest site. A group's atoms all get the same velocity, and the threshold for a recoil of just one of them could be quite different. A sample was searched again in other functionals. Three thresholds in r²SCAN were checked against electron-beam damage. A threshold's largest part is the energy to free an atom, which was checked by 24 elements' cohesive energies, without zero-point or spin–orbit terms. In r²SCAN those are a mean of 0.36 eV (6%) off, and the differences between elements 0.51 eV (25%), of which 94% have the right sign. The three thresholds meet the marks that were set beforehand, and those differences miss theirs, of 20%. Neither check has a surface of this sort, so it's unchecked."], "members": [{"member": "Cl from atom 95, with 2 bonds to Mg", "note": "Its own record lists doubts.", "r²SCAN": 5.19}, {"member": "Mg from atom 65, with 5 bonds to Cl and O", "r²SCAN": 12.2}, {"member": "MgCl from atom 65, with 7 bonds to Mg and O", "r²SCAN": 14.8}]}, {"quantity": "the frozen removal energy, in eV", "methods_and_checks": ["In VASP, on few k-points. The energy to take the kicked atoms far away with every atom frozen, theirs and the slab's, as single points on the r²SCAN structure. The slab and the free atoms are each neutral, and each the lowest that a few starting spins led to. The other methods start from r²SCAN's electronic states, and only rVV10 has long-range dispersion. Nothing relaxes, so it's more than a desorption energy. It can't be measured."], "members": [{"member": "Cl from atom 95, with 2 bonds to Mg", "note": "Its own record lists doubts.", "r²SCAN": 5.38, "r²SCAN+rVV10": 5.42, "PBEsol": 5.27, "RPBE": 4.93, "HSE06": 5.3}, {"member": "Mg from atom 65, with 5 bonds to Cl and O", "r²SCAN": 10.42, "r²SCAN+rVV10": 10.56, "PBEsol": 9.91, "RPBE": 8.8, "HSE06": 10.59}, {"member": "MgCl from atom 65, with 7 bonds to Mg and O", "r²SCAN": 10.63, "r²SCAN+rVV10": 10.9, "PBEsol": 10.16, "RPBE": 8.84, "HSE06": 10.64}], "agreement": {"margin": 0.1, "all methods": {"on_each_member's_sign": {"agree": 3, "disagree": 0}, "on_each_pair's_order": {"agree": 2, "disagree": 0, "too_close_to_tell": 1}}, "r²SCAN+rVV10 against r²SCAN": {"on_each_member's_sign": {"agree": 3, "disagree": 0}, "on_each_pair's_order": {"agree": 3, "disagree": 0}, "mean_difference": 0.15, "mean_absolute_difference_as_percent_of_the_mean_size": 1.7, "mean_absolute_difference_in_changes_between_members_as_percent_of_their_mean_size": 4.4}, "PBEsol against r²SCAN": {"on_each_member's_sign": {"agree": 3, "disagree": 0}, "on_each_pair's_order": {"agree": 3, "disagree": 0}, "mean_difference": -0.363, "mean_absolute_difference_as_percent_of_the_mean_size": 4.1, "mean_absolute_difference_in_changes_between_members_as_percent_of_their_mean_size": 7.6}, "RPBE against r²SCAN": {"on_each_member's_sign": {"agree": 3, "disagree": 0}, "on_each_pair's_order": {"agree": 2, "disagree": 0, "too_close_to_tell": 1}, "mean_difference": -1.29, "mean_absolute_difference_as_percent_of_the_mean_size": 14.6, "mean_absolute_difference_in_changes_between_members_as_percent_of_their_mean_size": 25.5}, "HSE06 against r²SCAN": {"on_each_member's_sign": {"agree": 3, "disagree": 0}, "on_each_pair's_order": {"agree": 2, "disagree": 0, "too_close_to_tell": 1}, "mean_difference": 0.0333, "mean_absolute_difference_as_percent_of_the_mean_size": 1.0, "mean_absolute_difference_in_changes_between_members_as_percent_of_their_mean_size": 4.8}}}]}